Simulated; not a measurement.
{"formula": "BaHo4Si5O17", "space_group": "P2_1/m", "property": "orbital make-up of the electronic states", "method": {"name": "r²SCAN, with Löwdin's projections of the states", "program": "our DFT code", "known_error": "In our tests on 61 crystals, our DFT code and VASP agreed within 0.05 eV on a centre and 1 point on a share nine times in ten, but another choice of orbitals often changes a share by 10 to 60% of itself, and typically moves a centre by 0.1 eV, or by 0.3 for an early metal's d and 0.7 for a metal's p."}, "notes": ["Our DFT code projects the states on free atoms' orbitals, made orthogonal by Löwdin's method, and our own script averages over energy, so counts and shares are approximate.", "A shell's centre is the mean energy of the middle 80% of its filled states, over all its element's atoms, and its marks are the means around their 10% and 90% points. Its count includes its share of the bonds, so a formally empty shell has one too.", "What a shell has below the lowest energy that is counted, as in the 2s bands of N, O and F, is left out, so its count can be short.", "Energies are from the valence-band top, and states are counted down to −12 eV, or −17 for Ba 5p. A shell may have gaps between its marks, so its centre is a mean and needn't be a level. Weight in a distant band can pull a mark far out, and the centre too.", "The shares of the highest filled and the lowest empty state are means over any states that are degenerate with them. Those within 0.3 eV can differ, since a flatter band nearby can outweigh that state.", "The empty d shell of Ba is projected on for the shares, and not for the counts.", "The d shells of Ba and Ho are wide enough to take in part of the neighbours' states, so their weight in the filled states can be too high.", "These states are calculated without spin–orbit coupling, which would split Ba 5p.", "The remaining notes are on the crystal's structure and ground state.", "Ho is calculated as trivalent, with its 4f electrons held in the core, so their moment and levels are left out. Its PAW file is pslibrary's, regenerated with an added f projector that was set by agreement with VASP.", "The gap in r²SCAN is usually too narrow, but the 4f levels that are left out, above all Pr's and Tb's, can really lie inside a wide gap, and make the real one narrower still."], "caution": "Some of these results are doubtful; see the notes after them.", "values": {"filled_shells": {"Ba 5p": {"electrons_per_atom": 5.9, "centre_eV": -10.31, "lower_mark_eV": -10.4, "upper_mark_eV": -9.5}, "Ho 5d": {"electrons_per_atom": 1.2, "centre_eV": -2.79, "lower_mark_eV": -4.9, "upper_mark_eV": -0.9}, "Si 3p": {"electrons_per_atom": 0.9, "centre_eV": -3.91, "lower_mark_eV": -6.1, "upper_mark_eV": -2.0}, "O 2p": {"electrons_per_atom": 5.1, "centre_eV": -2.24, "lower_mark_eV": -5.1, "upper_mark_eV": -0.4}}, "shares_within_0.3_eV_of_the_valence_band_top_percent": {"O 2p": 96, "Ho 5d": 2, "the rest": 2}, "shares_within_0.3_eV_of_the_conduction_band_bottom_percent": {"Ho 5d": 8, "Ba 5d": 3, "O 2p": 3, "Si 3p": 2, "the rest": 84}, "shares_of_the_highest_filled_state_percent": {"O 2p": 97, "Ho 5d": 1, "the rest": 1}, "shares_of_the_lowest_empty_state_percent": {"Ho 5d": 6, "Ba 5d": 2, "Si 3p": 2, "O 2p": 1, "the rest": 88}}, "structure": {"cell": {"a": 5.508, "b": 19.752, "c": 6.855, "beta": 106.71}, "sites": [["Ba", "2e", 0.2413, 0.25, 0.3108], ["Ho", "4f", 0.302, 0.0386, 0.6183], ["Ho", "4f", 0.3539, 0.6587, 0.0205], ["Si", "2e", 0.064, 0.25, 0.7797], ["Si", "4f", 0.1969, 0.0611, 0.0953], ["Si", "4f", 0.2291, 0.6353, 0.4942], ["O", "2a", 0, 0, 0], ["O", "2e", 0.3573, 0.25, 0.9186], ["O", "2e", 0.8636, 0.25, 0.9123], ["O", "4f", 0.0188, 0.1835, 0.6292], ["O", "4f", 0.0415, 0.1287, 0.113], ["O", "4f", 0.1024, 0.563, 0.5198], ["O", "4f", 0.3637, 0.6732, 0.7053], ["O", "4f", 0.3707, 0.0734, 0.9402], ["O", "4f", 0.3752, 0.0347, 0.3142], ["O", "4f", 0.4206, 0.629, 0.3521]], "relaxed_in": "r²SCAN", "starting_structure": "a calculated one from the Materials Project"}, "ground_state": {"method": "r²SCAN", "program": "our DFT code", "energy_above_hull_meV_per_atom": 0, "magnetic_order_without_4f_moments": "none"}, "notes_on_the_results": {"notes": ["The highest energy at which Ba 5p holds most of the states is −10.15 eV, and the next band begins 2.30 eV above that.", "The rest of the states lies in shells that aren't named, such as most elements' outer s, or in no orbital, as between the atoms. At the conduction-band bottom it is so large that the named shells are a poor description. Most metals' empty p shells aren't projected on, so their neighbours' counts and shares take in part of that weight."]}, "run_times": {"this_property": ["Our DFT code, r²SCAN single point with density of states, 2 runs (54 atoms, 60 k-points, 297-point k-mesh for the density of states): 3.2 to 3.6 min each on 16 vCPUs (AMD EPYC).", "Of these, the runs added for the analysis of the shells (methods run: r²SCAN) used 52 vCPU-minutes.", "Of these, the runs added for the analysis of the band edges (methods run: r²SCAN) used 58 vCPU-minutes.", "A calculation may also rest on runs that weren't added for it."]}}